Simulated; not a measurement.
{"formula": "CuMgNiF6", "space_group": "P4_2nm", "property": "relaxed structure and formation energy", "method": {"name": "r²SCAN+U (U = 2.4 eV on Ni)", "program": "dft", "known_error": "On oxides and halides with a U in our tests, it missed measured formation enthalpies by 0.03 eV per atom and volumes by 1% on average. Its competing phases and elements may have used any of our builds. Put on one zero, their energies agreed within 0.13 meV per atom in nine of ten, but about one magnetic run in fifty ended in another state."}, "notes": ["A learned potential took the relaxation's first steps, and DFT finished it. No distortion of lower symmetry was looked for, except any that an order of spins or orbitals brings, so the crystal may be unstable against one.", "The hull is built from a list of measured and predicted phases of these elements, in the same method. Most of those were relaxed by a learned potential and then loosely by DFT, which in a few left the potential's cell as it was.", "The energies of the metals with a U, and of O₂, F₂ and Cl₂, each have a shift that is fitted to measured formation enthalpies.", "In our tests on fluorides of Cr and Co, the method favoured the metal's higher valence by about 0.2 eV per metal atom, which bears on the energy above the hull.", "A label such as F1 counts that element's sites, in the structure's order.", "The formation energy is relative to fcc Cu, hcp Mg, Ni's fitted energy and F₂'s fitted energy.", "Our list of phases has no other structure of this formula, so none was compared.", "r²SCAN+U can choose the wrong magnetic order, or give one to a crystal that really has none."], "caution": "Some of these results are doubtful; see the notes after them.", "structure": {"cell": {"a": 4.591, "c": 9.425}, "sites": [["Cu", "2a", 0, 0, 0], ["Mg", "2a", 0, 0, 0.3321], ["Ni", "2a", 0, 0, 0.6677], ["F", "4c", 0.2028, 0.2028, 0.4978], ["F", "4c", 0.198, 0.198, 0.1717], ["F", "4c", 0.2005, 0.2005, 0.8294]], "relaxed_in": "r²SCAN+U (U = 2.4 eV on Ni)", "before_relaxation": {"source": "a calculated one from the Alexandria database", "space_group": "P4_2nm", "cell": {"a": 4.695, "c": 9.404}, "sites": [["Cu", "2a", 0, 0, 0], ["Mg", "2a", 0, 0, 0.3328], ["Ni", "2a", 0, 0, 0.6669], ["F", "4c", 0.1955, 0.1955, 0.4983], ["F", "4c", 0.1969, 0.1969, 0.1703], ["F", "4c", 0.1988, 0.1988, 0.831]]}}, "values": {"formation_energy_eV_per_atom": -2.644, "energy_above_hull_meV_per_atom": 24, "band_gap_eV": 0.96, "gap_is_direct": true, "least_direct_gap_eV": 0.96, "density_g_per_cm3": 4.36, "volume_Å3_per_atom": 11.04, "magnetic_order": "antiferromagnetic", "kind_of_order_is_decided_in_this_method": false, "net_moment_μB_per_formula_unit": 0.0, "dimensions_of_bonding": 3, "is_polar": true, "nearest_neighbours_Å": {"Cu–F": 1.93, "Mg–F": 1.94, "Ni–F": 1.96}, "neighbours": {"Cu": "6 F (2 at 1.93 and 4 at 2.07 Å) [CuF₆ octahedron, angles 77 to 103°]", "Mg": "6 F (2 at 1.94, 2 at 1.98 and 2 at 2.04 Å) [MgF₆ octahedron, angles 80 to 99°]", "Ni": "6 F (2 at 1.96, 2 at 2.00 and 2 at 2.07 Å) [NiF₆ octahedron, angles 79 to 100°]", "F1": "1 Cu at 1.93 Å, 1 Mg at 2.04 Å and 1 Ni at 2.07 Å", "F2": "1 Ni at 1.96 Å, 1 Mg at 1.98 Å and 1 Cu at 2.07 Å", "F3": "1 Mg at 1.94 Å, 1 Ni at 2.00 Å and 1 Cu at 2.07 Å"}, "shortest_distances_of_other_pairs_Å": {"Cu–Mg": 3.13, "Cu–Ni": 3.13, "Mg–Ni": 3.16}, "lowest_mixture_of_other_formulas": [{"formula": "CuF2", "space_group": "P2_1/c", "share_of_atoms": 0.333, "formation_energy_eV_per_atom": -1.847, "structure_is_from": "the Materials Project"}, {"formula": "MgF2", "space_group": "P4_2/mnm", "share_of_atoms": 0.333, "formation_energy_eV_per_atom": -3.849, "structure_is_from": "the Materials Project"}, {"formula": "NiF2", "space_group": "P4_2/mnm", "share_of_atoms": 0.333, "formation_energy_eV_per_atom": -2.309, "structure_is_from": "the Materials Project"}], "energy_above_that_mixture_meV_per_atom": 24}, "notes_on_the_results": {"notes": ["Through its 6 F, Cu shares edges with 1 Mg and 1 Ni, and corners with 4 Mg and 4 Ni. Through its 6 F, Mg shares edges with 1 Cu and 1 Ni, and corners with 4 Cu and 4 Ni. Through its 6 F, Ni shares edges with 1 Cu and 1 Mg, and corners with 4 Cu and 4 Mg.", "The magnetic order is undecided, since the lowest states are too close to rank with confidence.", "Occupations of the d shells' natural orbitals, out of 1 for each spin, with U = 2.4 eV on Ni: Ni, majority 1.00 × 4, 0.99 and minority 1.00 × 3, 0.11, 0.09.", "The band gap is direct, at M.", "The crystal has moments on Cu, which has no U, and in our tests on such compounds the gap in r²SCAN+U was typically a third of HSE06's."]}, "run_times": {"relaxation_and_ground_state": ["The learned potential PET-OMat, first guess at the structure, which DFT may not use (18 atoms): 10 s on 4 vCPUs (Intel Xeon).", "r²SCAN+U single point, 12 runs (18 atoms): from 16 s (100 k-points, light settings) to 61 s (192 k-points, spin-polarised) on 4 vCPUs (AMD EPYC), summing to 7.3 min.", "r²SCAN+U single point, 11 runs (spin-polarised): from 17 s (36 atoms, 75 k-points, light settings) to 31 s (36 atoms, 64 k-points, light settings) on 16 vCPUs (AMD EPYC), summing to 4.5 min.", "r²SCAN+U relaxation (18 atoms, 100 k-points, spin-polarised, 5 steps): 22 s on 16 vCPUs (AMD EPYC).", "r²SCAN+U single point with band energies, 2 runs (18 atoms, 192 k-points, spin-polarised): 27 s (bands at 9 k-points) and 43 s (bands at 111 k-points) on 16 vCPUs (AMD EPYC).", "Together these used 2.1 vCPU-hours."]}}